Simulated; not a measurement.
{"series": "A free film of a compound in the phase tetragonal (P4₂/nmc) with (100) faces, 8 layers of cations thick, at its crystal's own lattice, with 2 × (O replaced by 2 F) on each face of the cell", "what_changes": "the compound", "about": "These values are gathered from the members' own records, and the series may have further members that aren't given here. A pair of members is compared in the methods that have both. The methods disagree on it if two put it in opposite orders, each by more than any stated margin, and it's otherwise too close to tell if one is within that margin. Signs are counted likewise. A percentage is null where the mean size is within the margin. Agreement between methods doesn't show that they're right.", "quantities": [{"quantity": "the mean surface energy of its two faces, against free HF and H2O at 0 K, in J/m²", "methods_and_checks": ["Single points, in VASP unless another code is named, on r²SCAN+rVV10 structures that the learned potential PET-MAD searched, at 0 K with static nuclei. One-shot HSE06 is HSE06's energy and levels on r²SCAN+rVV10's orbitals, without self-consistency. It hasn't been checked against measurements. A search with twice the effort, from another seed, found a lower form, by over 0.02 J/m², in 3 of 34 films with an ending or moved ions that keep their phase. The largest gain was 0.09 J/m², or 8% of their mean surface energy. The records give the forms so found, but a film with no such start may have missed as much."], "members": [{"member": "HfO2", "note": "A film that we count as having left this phase is 0.19 J/m² lower in r²SCAN+rVV10. Any faces with which it leaves its phase are passed over, so its faces needn't be those that it has at other thicknesses.", "r²SCAN+rVV10": -0.261, "r²SCAN": -0.468, "PBEsol": -0.366, "LDA": -0.345, "one-shot HSE06": -0.442}, {"member": "ZrO2", "note": "A film that we count as having left this phase is 0.08 J/m² lower in r²SCAN+rVV10.", "r²SCAN+rVV10": -0.311, "r²SCAN": -0.503, "PBEsol": -0.409, "LDA": -0.384, "one-shot HSE06": -0.483}, {"member": "Hf0.5Zr0.5O2", "note": "A film that we count as having left this phase is 0.15 J/m² lower in r²SCAN+rVV10. Any faces with which it leaves its phase are passed over, so its faces needn't be those that it has at other thicknesses. The bare film that its change counts from is only metastable, 0.30 J/m² over one that has left the phase, in r²SCAN+rVV10.", "r²SCAN+rVV10": -0.289, "r²SCAN": -0.488, "PBEsol": -0.389, "LDA": -0.365, "one-shot HSE06": -0.464}], "agreement": {"margin": 0.02, "all methods": {"on_each_member's_sign": {"agree": 3, "disagree": 0}, "on_each_pair's_order": {"agree": 1, "disagree": 0, "too_close_to_tell": 2}}, "r²SCAN against r²SCAN+rVV10": {"on_each_member's_sign": {"agree": 3, "disagree": 0}, "on_each_pair's_order": {"agree": 1, "disagree": 0, "too_close_to_tell": 2}, "mean_difference": -0.199, "mean_absolute_difference_as_percent_of_the_mean_size": 69.5, "mean_absolute_difference_in_changes_between_members_as_percent_of_their_mean_size": 30.0}, "PBEsol against r²SCAN+rVV10": {"on_each_member's_sign": {"agree": 3, "disagree": 0}, "on_each_pair's_order": {"agree": 2, "disagree": 0, "too_close_to_tell": 1}, "mean_difference": -0.101, "mean_absolute_difference_as_percent_of_the_mean_size": 35.2, "mean_absolute_difference_in_changes_between_members_as_percent_of_their_mean_size": 14.0}, "LDA against r²SCAN+rVV10": {"on_each_member's_sign": {"agree": 3, "disagree": 0}, "on_each_pair's_order": {"agree": 1, "disagree": 0, "too_close_to_tell": 2}, "mean_difference": -0.0777, "mean_absolute_difference_as_percent_of_the_mean_size": 27.1, "mean_absolute_difference_in_changes_between_members_as_percent_of_their_mean_size": 22.0}, "one-shot HSE06 against r²SCAN+rVV10": {"on_each_member's_sign": {"agree": 3, "disagree": 0}, "on_each_pair's_order": {"agree": 2, "disagree": 0, "too_close_to_tell": 1}, "mean_difference": -0.176, "mean_absolute_difference_as_percent_of_the_mean_size": 61.3, "mean_absolute_difference_in_changes_between_members_as_percent_of_their_mean_size": 18.0}}}, {"quantity": "the film's energy over the compound's usual crystal, against free HF and H2O at 0 K, in meV per cation", "methods_and_checks": ["Single points, in VASP unless another code is named, on r²SCAN+rVV10 structures that the learned potential PET-MAD searched, at 0 K with static nuclei. One-shot HSE06 is HSE06's energy and levels on r²SCAN+rVV10's orbitals, without self-consistency. It hasn't been checked against measurements. A search with twice the effort, from another seed, found a lower form, by over 0.02 J/m², in 3 of 34 films with an ending or moved ions that keep their phase. The largest gain was 0.09 J/m², or 8% of their mean surface energy. The records give the forms so found, but a film with no such start may have missed as much."], "members": [{"member": "HfO2", "note": "A film that we count as having left this phase is 0.19 J/m² lower in r²SCAN+rVV10. Any faces with which it leaves its phase are passed over, so its faces needn't be those that it has at other thicknesses.", "r²SCAN+rVV10": 52.9, "r²SCAN": 13.2, "PBEsol": 29.8, "LDA": 15.5, "one-shot HSE06": 28.7}, {"member": "ZrO2", "note": "A film that we count as having left this phase is 0.08 J/m² lower in r²SCAN+rVV10.", "r²SCAN+rVV10": -30.0, "r²SCAN": -66.9, "PBEsol": -40.7, "LDA": -57.2, "one-shot HSE06": -44.5}, {"member": "Hf0.5Zr0.5O2", "note": "A film that we count as having left this phase is 0.15 J/m² lower in r²SCAN+rVV10. Any faces with which it leaves its phase are passed over, so its faces needn't be those that it has at other thicknesses. The bare film that its change counts from is only metastable, 0.30 J/m² over one that has left the phase, in r²SCAN+rVV10.", "r²SCAN+rVV10": 11.0, "r²SCAN": -27.5, "PBEsol": -6.0, "LDA": -21.2, "one-shot HSE06": -8.7}], "agreement": {"margin": 3.0, "all methods": {"on_each_member's_sign": {"agree": 2, "disagree": 1}, "on_each_pair's_order": {"agree": 3, "disagree": 0}}, "r²SCAN against r²SCAN+rVV10": {"on_each_member's_sign": {"agree": 2, "disagree": 1}, "on_each_pair's_order": {"agree": 3, "disagree": 0}, "mean_difference": -38.4, "mean_absolute_difference_as_percent_of_the_mean_size": 122.6, "mean_absolute_difference_in_changes_between_members_as_percent_of_their_mean_size": 3.4}, "PBEsol against r²SCAN+rVV10": {"on_each_member's_sign": {"agree": 2, "disagree": 1}, "on_each_pair's_order": {"agree": 3, "disagree": 0}, "mean_difference": -16.9, "mean_absolute_difference_as_percent_of_the_mean_size": 54.1, "mean_absolute_difference_in_changes_between_members_as_percent_of_their_mean_size": 15.0}, "LDA against r²SCAN+rVV10": {"on_each_member's_sign": {"agree": 2, "disagree": 1}, "on_each_pair's_order": {"agree": 3, "disagree": 0}, "mean_difference": -32.3, "mean_absolute_difference_as_percent_of_the_mean_size": 103.1, "mean_absolute_difference_in_changes_between_members_as_percent_of_their_mean_size": 12.3}, "one-shot HSE06 against r²SCAN+rVV10": {"on_each_member's_sign": {"agree": 2, "disagree": 1}, "on_each_pair's_order": {"agree": 3, "disagree": 0}, "mean_difference": -19.5, "mean_absolute_difference_as_percent_of_the_mean_size": 62.2, "mean_absolute_difference_in_changes_between_members_as_percent_of_their_mean_size": 11.7}}}, {"quantity": "the film's gap, in eV", "methods_and_checks": ["Single points, in VASP unless another code is named, on r²SCAN+rVV10 structures that the learned potential PET-MAD searched, at 0 K with static nuclei. One-shot HSE06 is HSE06's energy and levels on r²SCAN+rVV10's orbitals, without self-consistency. The crystals' ionisation energies in HSE06, one-shot or self-consistent, against 9 from photoemission on oxides and GaN: 7% off on average (our mark is 10%), and 3 are too large in size; the changes between them are 71% off (mark 50%), and 24 of 27 go the right way. This missed our marks. A search with twice the effort, from another seed, found a lower form, by over 0.02 J/m², in 3 of 34 films with an ending or moved ions that keep their phase. The largest gain was 0.09 J/m², or 8% of their mean surface energy. The records give the forms so found, but a film with no such start may have missed as much. One-shot gaps are wider than self-consistent ones by 10% in TiO2, 32% in CeO2, and within 5% of them in our other compounds that had both."], "members": [{"member": "HfO2", "note": "A film that we count as having left this phase is 0.19 J/m² lower in r²SCAN+rVV10. Any faces with which it leaves its phase are passed over, so its faces needn't be those that it has at other thicknesses.", "r²SCAN+rVV10": 5.38, "one-shot HSE06": 6.59}, {"member": "ZrO2", "note": "A film that we count as having left this phase is 0.08 J/m² lower in r²SCAN+rVV10.", "r²SCAN+rVV10": 4.74, "one-shot HSE06": 5.97}, {"member": "Hf0.5Zr0.5O2", "note": "A film that we count as having left this phase is 0.15 J/m² lower in r²SCAN+rVV10. Any faces with which it leaves its phase are passed over, so its faces needn't be those that it has at other thicknesses. The bare film that its change counts from is only metastable, 0.30 J/m² over one that has left the phase, in r²SCAN+rVV10.", "r²SCAN+rVV10": 4.95, "one-shot HSE06": 6.2}], "agreement": {"margin": 0.05, "one-shot HSE06 against r²SCAN+rVV10": {"on_each_member's_sign": {"agree": 3, "disagree": 0}, "on_each_pair's_order": {"agree": 3, "disagree": 0}, "mean_difference": 1.23, "mean_absolute_difference_as_percent_of_the_mean_size": 24.5, "mean_absolute_difference_in_changes_between_members_as_percent_of_their_mean_size": 6.3}}}, {"quantity": "the crystal's ionisation energy through the film's faces, as their mean, in eV", "methods_and_checks": ["Single points, in VASP unless another code is named, on r²SCAN+rVV10 structures that the learned potential PET-MAD searched, at 0 K with static nuclei. One-shot HSE06 is HSE06's energy and levels on r²SCAN+rVV10's orbitals, without self-consistency. The crystals' ionisation energies in HSE06, one-shot or self-consistent, against 9 from photoemission on oxides and GaN: 7% off on average (our mark is 10%), and 3 are too large in size; the changes between them are 71% off (mark 50%), and 24 of 27 go the right way. This missed our marks. A search with twice the effort, from another seed, found a lower form, by over 0.02 J/m², in 3 of 34 films with an ending or moved ions that keep their phase. The largest gain was 0.09 J/m², or 8% of their mean surface energy. The records give the forms so found, but a film with no such start may have missed as much. One-shot gaps are wider than self-consistent ones by 10% in TiO2, 32% in CeO2, and within 5% of them in our other compounds that had both."], "members": [{"member": "HfO2", "note": "A film that we count as having left this phase is 0.19 J/m² lower in r²SCAN+rVV10. Any faces with which it leaves its phase are passed over, so its faces needn't be those that it has at other thicknesses.", "r²SCAN+rVV10": 9.97, "one-shot HSE06": 10.68}, {"member": "ZrO2", "note": "A film that we count as having left this phase is 0.08 J/m² lower in r²SCAN+rVV10.", "r²SCAN+rVV10": 9.82, "one-shot HSE06": 10.54}, {"member": "Hf0.5Zr0.5O2", "note": "A film that we count as having left this phase is 0.15 J/m² lower in r²SCAN+rVV10. Any faces with which it leaves its phase are passed over, so its faces needn't be those that it has at other thicknesses. The bare film that its change counts from is only metastable, 0.30 J/m² over one that has left the phase, in r²SCAN+rVV10.", "r²SCAN+rVV10": 9.91, "one-shot HSE06": 10.61}], "agreement": {"margin": 0.05, "one-shot HSE06 against r²SCAN+rVV10": {"on_each_member's_sign": {"agree": 3, "disagree": 0}, "on_each_pair's_order": {"agree": 3, "disagree": 0}, "mean_difference": 0.71, "mean_absolute_difference_as_percent_of_the_mean_size": 7.2, "mean_absolute_difference_in_changes_between_members_as_percent_of_their_mean_size": 13.3}}}, {"quantity": "the mean surface stress, in N/m", "methods_and_checks": ["Single points, in VASP unless another code is named, on r²SCAN+rVV10 structures that the learned potential PET-MAD searched, at 0 K with static nuclei. One-shot HSE06 is HSE06's energy and levels on r²SCAN+rVV10's orbitals, without self-consistency. It hasn't been checked against measurements. A search with twice the effort, from another seed, found a lower form, by over 0.02 J/m², in 3 of 34 films with an ending or moved ions that keep their phase. The largest gain was 0.09 J/m², or 8% of their mean surface energy. The records give the forms so found, but a film with no such start may have missed as much."], "members": [{"member": "HfO2", "note": "A film that we count as having left this phase is 0.19 J/m² lower in r²SCAN+rVV10. Any faces with which it leaves its phase are passed over, so its faces needn't be those that it has at other thicknesses.", "r²SCAN+rVV10": -0.04}, {"member": "ZrO2", "note": "A film that we count as having left this phase is 0.08 J/m² lower in r²SCAN+rVV10.", "r²SCAN+rVV10": -0.01}, {"member": "Hf0.5Zr0.5O2", "note": "A film that we count as having left this phase is 0.15 J/m² lower in r²SCAN+rVV10. Any faces with which it leaves its phase are passed over, so its faces needn't be those that it has at other thicknesses. The bare film that its change counts from is only metastable, 0.30 J/m² over one that has left the phase, in r²SCAN+rVV10.", "r²SCAN+rVV10": 0.0}]}]}